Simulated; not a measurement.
{"material": "amorphous Ti₆₃Al₂₄La₁₃ oxide", "nominal_atomic_percent": {"Al": 8.53, "La": 4.62, "O": 64.48, "Ti": 22.38}, "how_its_cells_were_made": "The learned potential PET-MAD-S 1.6 cooled 6 melts of about 101 atoms (starting temperature 3000 to 3600 K) at 65 to 79 K/ps, with its pressure corrected to DFT's, to 45% of their starting temperature, and then to 300 K in a few ps. VASP, in r²SCAN+rVV10 without spin, then relaxed each glass's atoms and volume at 0 K. Springs kept the hot anions from pairing. So fast a quench leaves more disorder than a real glass has, and the composition may really crystallise or unmix.", "cell": "Number 5 of 6. One cell's values scatter about the glass's.", "atoms_in_the_cell": {"Al": 9, "La": 5, "O": 65, "Ti": 22}, "structure": {"method": "A learned potential's quench, last relaxed in r²SCAN+rVV10 by our DFT code.", "cubic_cell_side_angstrom": 10.543, "positions_angstrom": {"Al": [[0.55, 5.89, 8.35], [2.17, 0.39, 0.9], [2.01, 6.33, 5.66], [2.1, 8.53, 9.34], [0.88, 0.88, 8.93], [7.11, 8.86, 5.64], [6.88, 4.47, 7.05], [3.36, 8.63, 6.61], [7.55, 3.91, 4.45]], "La": [[0.15, 9.08, 6.24], [6.26, 2.14, 10.51], [4.58, 0.28, 3.41], [9.14, 6.58, 3.48], [8.15, 1.38, 6.89]], "O": [[5.75, 7.7, 5.77], [0.12, 8.57, 3.57], [2.14, 7.26, 2.03], [9.24, 7.89, 8.11], [8.78, 3.05, 0.42], [2.04, 9.03, 7.69], [5.71, 4.34, 4.04], [4.11, 8.43, 3.58], [3.32, 1.72, 1.5], [3.14, 9.7, 1.82], [7.54, 3.52, 8.52], [8.08, 2.36, 3.59], [9.58, 4.22, 4.37], [10.12, 7.41, 1.34], [7.78, 5.38, 5.64], [1.56, 10.08, 10.0], [7.83, 4.61, 2.71], [8.2, 8.94, 2.5], [4.76, 8.65, 7.89], [9.37, 0.65, 2.27], [3.35, 3.19, 6.79], [1.86, 4.57, 8.38], [9.53, 5.06, 7.74], [4.46, 2.03, 4.98], [2.85, 3.78, 3.6], [2.24, 4.76, 1.13], [1.56, 4.54, 5.92], [6.69, 6.84, 3.39], [7.48, 0.58, 9.13], [1.2, 5.83, 3.94], [0.41, 2.58, 2.87], [3.63, 5.85, 4.64], [7.45, 9.66, 7.16], [1.16, 7.05, 9.6], [0.56, 6.73, 6.72], [7.23, 6.48, 0.8], [4.92, 0.23, 10.02], [0.75, 2.29, 5.42], [3.54, 8.08, 10.25], [7.07, 3.06, 5.96], [10.26, 4.89, 1.9], [9.52, 0.34, 4.91], [6.76, 10.21, 4.56], [3.93, 3.17, 9.6], [2.09, 1.32, 7.66], [2.17, 8.13, 5.17], [7.02, 6.22, 7.84], [5.4, 1.11, 7.56], [5.67, 8.74, 1.44], [1.39, 1.92, 10.42], [4.58, 5.83, 9.1], [3.37, 6.78, 6.93], [1.83, 0.03, 4.29], [8.6, 7.87, 5.51], [5.57, 4.0, 1.12], [6.88, 8.64, 9.56], [10.03, 10.51, 8.2], [10.38, 2.53, 8.29], [6.47, 0.88, 2.07], [9.03, 9.33, 0.13], [0.92, 10.35, 2.06], [10.36, 5.06, 9.95], [4.48, 6.23, 2.21], [5.12, 4.81, 6.83], [3.89, 10.16, 5.86]], "Ti": [[0.28, 0.91, 3.75], [2.72, 3.05, 0.45], [5.15, 6.83, 7.7], [6.26, 5.36, 1.95], [3.96, 8.04, 1.38], [0.78, 3.91, 4.29], [4.25, 3.9, 4.97], [3.9, 1.24, 6.64], [9.27, 3.74, 9.23], [7.26, 8.28, 0.83], [1.38, 3.01, 7.01], [9.86, 9.34, 1.78], [7.79, 0.55, 3.23], [5.11, 7.02, 4.17], [2.78, 5.53, 2.83], [3.71, 4.45, 8.28], [1.93, 8.88, 3.38], [8.58, 9.43, 8.88], [5.8, 10.07, 8.73], [8.62, 6.51, 6.95], [9.27, 3.36, 2.19], [0.65, 6.12, 0.74]]}}, "density": {"method": "The volume that VASP's r²SCAN+rVV10 gave after the learned potential's quench.", "known_error": "It was 4% from the measured density (root mean square) in 45 oxide glasses and dense films.", "g_per_cm3": 4.29}, "thermal_conductivity": {"method": "Calculated by the harmonic theory of Allen and Feldman, in r²SCAN+rVV10 without spin, by our plane-wave PAW DFT code. That relaxed the cell's atoms again at its volume, to 0.003 eV/Å, and found its force constants by perturbation theory, at 500 eV and Γ. They were interpolated to 4×4×4 wavevectors, with the long-ranged forces of the Born charges. A mode's diffusivity sums its couplings to the others by the heat flux, and we gave that sum's delta function a Gaussian's standard deviation of 1.3 meV, which is four spacings of the lower half of the modes. The modes have Bose–Einstein statistics, and the structure is frozen at every temperature. Anharmonicity, the long free paths of sound waves, any electrons' heat and a film's interfaces are left out.", "known_error": "It usually reads low, and it failed its check on films. For about 55 bulk oxide glasses at room temperature, it gave a median 0.8 of the measured value, and 0.65 to 1.1 for eight in ten. About a quarter of those were measured as diffusivities, which we multiplied by our own heat capacities. For 19 oxide and nitride films the median was 0.8 too, but that range was 0.5 to 1.6, and it predicted the changes between one laboratory's films no better than assuming none. In–Zn and In–Ga–Zn oxides read 0.45 to 0.75, and no oxide of Hf or Zr could be checked. Other temperatures are nearly unchecked, and the cold values can be much lower still, as Si₃N₄'s was at 100 K.", "at_300_k_w_per_m_k": 1.08, "along_x_y_and_z_at_300_k_w_per_m_k": [1.05, 1.12, 1.07], "by_temperature_w_per_m_k": {"100 K": 0.454, "150 K": 0.685, "200 K": 0.861, "250 K": 0.988, "300 K": 1.08, "400 K": 1.2, "500 K": 1.26, "600 K": 1.3}}, "dielectric_response": {"method": "Perturbation theory in r²SCAN+rVV10 by our DFT code, on a shifted 2×2×2 mesh, with the ions' part from the harmonic modes at Γ. One soft mode can dominate that part in a cell.", "known_error": "These weren't themselves checked against measurements. In 356 oxide cells both constants were a median 2% above those of a method in VASP, whose static constant erred by about 25% against measured oxides. That one was 1.6 to 1.8 times too high for five of nine films with much La or Zr, and only 0.4 to 0.6 of the four highest measured constants, those of Nb₂O₅, SrTa₂O₆, LaLuO₃ and a bismuth borate.", "electronic_dielectric_constant": 4.68, "static_dielectric_constant": 22.0, "mean_born_charges_e": {"Al": 3.24, "La": 4.39, "O": -2.41, "Ti": 4.8}}, "run_times": ["r²SCAN+rVV10 relaxation, perturbation theory with a field and Allen–Feldman sums in our DFT code (101 atoms): 476 s on 16 vCPUs (AMD EPYC)."]}